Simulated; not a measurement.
{"formula": "Fe2N", "space_group": "P-1", "property": "band gap", "method": {"name": "HSE06, without phonons or spin–orbit coupling", "program": "dft", "known_error": "In our tests HSE06 left no gap in two magnets that are measured to have one of about 1 eV or more."}, "notes": ["The calculation keeps the crystal's symmetry, so it could miss a gap that needs orbitals or charges to order, or atoms to pair.", "The remaining notes are on the crystal's structure and ground state.", "r²SCAN can give a metal moments that are too large, or that the real one lacks, and can choose the wrong order."], "structure": {"cell": {"a": 4.421, "b": 4.931, "c": 5.632, "alpha": 87.57, "beta": 89.12, "gamma": 89.86}, "sites": [["Fe", "2i", 0.2328, 0.0753, 0.1154], ["Fe", "2i", 0.239, 0.612, 0.8837], ["Fe", "2i", 0.2585, 0.5782, 0.3836], ["Fe", "2i", 0.2645, 0.073, 0.6258], ["N", "2i", 0.0036, 0.2587, 0.3777], ["N", "2i", 0.4965, 0.7352, 0.1419]], "relaxed_in": "r²SCAN", "starting_structure": "a calculated one from the Materials Project"}, "values": {"band_gap_eV": 0.0}, "ground_state": {"method": "r²SCAN", "program": "dft", "energy_above_hull_meV_per_atom": 88, "band_gap_eV": 0.0, "magnetic_order": "ferrimagnetic"}, "notes_on_the_results": {"notes": ["Neither spin has a gap at the Fermi level in HSE06.", "The remaining notes are on the crystal's structure and ground state.", "The crystal's relaxation began in space group Pbcn with 12 atoms in the primitive cell, and didn't keep that symmetry."]}, "run_times": {"this_property": ["HSE06 single point with band energies, 2 runs (12 atoms, 126 k-points, bands at 18 k-points, spin-polarised): 27 to 36 min each on 16 vCPUs (AMD EPYC).", "PBEsol+U single point, 2 runs (12 atoms, 24 k-points, spin-polarised): 13 to 16 s each on 4 vCPUs.", "PBEsol+U search for the lowest filling of the orbitals (12 atoms, 24 k-points, spin-polarised, light settings): 58 s on 4 vCPUs (AMD EPYC).", "Together these used 17 vCPU-hours."]}}